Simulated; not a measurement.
{"material": "amorphous Ta₅₈Hf₂₆Zn₉Nb₇ oxide", "family": "optical oxide films and glasses", "design": {"base": "Ta", "second": "Hf", "second_percent": 26, "third": "Zn", "third_percent": 9, "fourth": "Nb", "fourth_percent": 7}, "nominal_atomic_percent": {"Hf": 8.04, "Nb": 2.16, "O": 69.09, "Ta": 17.93, "Zn": 2.78}, "method": "One cell of this glass, which learned potentials quenched from the melt and DFT then relaxed. One cell's values scatter about the glass's. Springs kept the hot anions from pairing. So fast a quench leaves more disorder than a real glass has, and the composition may really crystallise or unmix. VASP then calculated the cells in r²SCAN+rVV10 at one k-point, without spin. A cell counts as relaxed if no force is over 0.15 eV/Å. A learned potential proposes how the ions follow a strain or a field, and directions in which it slides are pinned. That can leave one cell's modulus a fifth too high. The moduli are Voigt's averages, an upper bound. Neighbours are counted within 1.32 times the cation's usual distance to its three nearest anions, and their means are over the cations. The mean bond length averages each kind of bond's median. The formation energy is from the elements' crystals and molecules, whose runs had their own cutoff and k-meshes, with no correction. The electrons' responses are plain r²SCAN's. The spectrum is of independent electrons on a finer mesh, with the empty bands raised by HSE06's shift. Tauc's line is fitted where α is 30,000 to 200,000 per cm, and no gap is given where it ends well below the cells' lowest transitions. The index is at 633 nm, from ε∞ in a finite field, with that spectrum's dispersion.", "check_against_measurements": {"summary": "Against measurements on dense films and bulk glasses of oxides and oxynitrides, this method's mean error, and its root-mean-square error in a change, were: density 1% low and 5% (45 cases); Young's modulus 18% low and 21% (29 cases); index 1% high and 3% (34 cases); dielectric constant κ 3% low and 37% (76 cases); Tauc gap 13% low and 23% (31 cases, and 1 with no value). Over amorphous materials of all sorts, they were 1% high and 2% for 50 bond lengths, and 1% high and 13% for 53 coordination numbers. No formation energy or thermal conductivity was compared.", "properties": {"density": {"bar": "met", "least_change_taken_as_resolved": "12%"}, "Young's modulus": {"bar": "missed, with an error in a change of 21% (23% among films), against a bar of 11% and 64% for predicting no change", "least_change_taken_as_resolved": "26%"}, "refractive index": {"bar": "missed, with an error in a change of 4.1% among films, against a bar of 3.5% and 19% for predicting no change", "least_change_taken_as_resolved": "7%"}, "dielectric constant κ": {"bar": "missed, with an error in a change of 37% (45% among films), against a bar of 15% and 90% for predicting no change", "least_change_taken_as_resolved": "57%"}, "Tauc gap": {"bar": "missed, with an error in a change of 23%, against a bar of 9% and 39% for predicting no change", "least_change_taken_as_resolved": "26%"}, "mean bond length": {"bar": "missed, with an error in a change of 2.7% among films, against a bar of 2% and 22% for predicting no change", "least_change_taken_as_resolved": "4%"}, "mean coordination number": {"bar": "missed, with an error in a change of 13% (15% among films), against a bar of 10% and 69% for predicting no change", "least_change_taken_as_resolved": "17%"}}}, "atoms_in_the_cell": {"Hf": 8, "Nb": 2, "O": 69, "Ta": 18, "Zn": 3}, "density_g_per_cm3": 7.575, "youngs_modulus_gpa": 94.852, "mean_coordination": 5.581, "mean_bond_length_angstrom": 2.011, "formation_energy_ev_per_atom": -3.094, "static_dielectric_constant": 18.814, "refractive_index": 2.075, "tauc_gap_ev": 4.644, "bulk_modulus_gpa": 69.505, "shear_modulus_gpa": 37.268, "electronic_dielectric_constant": 4.144, "hse06_gap_between_levels_at_gamma_ev": 4.458, "failures": [], "structure_from_the_learned_potential": {"cubic_cell_side_angstrom": 11.12, "positions_angstrom": {"Hf": [[6.871, 11.097, 5.731], [1.155, 3.001, 0.49], [1.578, 9.186, 7.111], [4.765, 0.514, 10.455], [8.677, 3.885, 0.863], [7.741, 10.327, 8.805], [0.92, 6.703, 11.11], [8.353, 5.352, 3.79]], "Nb": [[9.55, 8.087, 5.123], [0.292, 2.465, 5.982]], "O": [[8.065, 0.962, 4.038], [6.281, 1.982, 5.678], [6.036, 10.677, 3.834], [7.716, 8.201, 0.392], [4.081, 4.119, 8.56], [7.991, 1.854, 1.431], [1.98, 6.276, 4.222], [1.992, 7.294, 7.898], [11.043, 10.779, 0.159], [2.821, 6.327, 10.16], [8.728, 0.556, 10.105], [8.377, 10.439, 1.804], [8.61, 5.591, 10.847], [8.633, 3.881, 5.238], [4.669, 6.213, 3.19], [1.26, 1.652, 9.801], [10.913, 8.499, 6.241], [5.974, 10.442, 9.589], [0.593, 10.37, 8.415], [10.127, 9.168, 3.439], [10.293, 2.465, 0.555], [10.444, 0.708, 2.519], [1.676, 8.616, 10.623], [1.249, 1.819, 4.284], [2.107, 10.678, 5.828], [0.325, 4.109, 5.069], [3.882, 8.83, 3.476], [6.58, 5.296, 7.218], [10.391, 2.58, 7.504], [5.519, 2.372, 10.768], [7.368, 3.141, 7.885], [7.217, 4.593, 2.181], [8.107, 7.356, 3.123], [5.438, 7.407, 5.572], [5.707, 2.39, 2.78], [4.516, 4.533, 1.194], [2.425, 1.758, 1.469], [7.608, 6.945, 8.837], [9.78, 4.64, 2.521], [2.774, 3.504, 10.513], [4.962, 10.635, 6.203], [3.572, 0.584, 3.717], [3.044, 8.458, 5.743], [3.759, 3.657, 3.825], [8.147, 7.09, 5.924], [6.927, 9.147, 7.279], [1.327, 3.805, 2.436], [5.487, 11.047, 1.255], [8.331, 3.291, 10.09], [0.425, 4.731, 10.819], [4.476, 8.528, 0.091], [6.08, 5.126, 10.059], [10.462, 0.767, 5.469], [1.94, 2.213, 6.888], [3.012, 9.604, 8.665], [8.495, 9.785, 5.176], [10.733, 6.886, 9.569], [0.884, 6.396, 1.923], [3.874, 1.414, 8.817], [1.624, 4.513, 8.117], [9.349, 5.057, 8.116], [10.195, 7.85, 0.754], [2.988, 10.946, 10.965], [9.182, 9.081, 9.274], [3.591, 5.69, 6.123], [10.192, 6.41, 4.31], [4.684, 7.163, 8.365], [6.377, 4.791, 4.564], [7.985, 0.524, 7.374]], "Ta": [[3.69, 10.252, 4.942], [3.086, 5.754, 7.884], [9.505, 0.716, 0.722], [4.711, 3.998, 10.515], [9.673, 11.09, 4.028], [3.547, 8.099, 9.717], [7.003, 3.628, 6.072], [6.495, 7.307, 7.074], [5.276, 4.405, 2.927], [0.551, 5.291, 3.42], [3.698, 7.01, 4.615], [8.979, 7.436, 10.127], [2.665, 2.186, 3.251], [6.608, 0.827, 2.532], [8.83, 8.525, 1.85], [2.502, 2.607, 8.666], [7.746, 4.799, 8.958], [1.37, 10.503, 10.111]], "Zn": [[11.03, 4.946, 8.859], [8.887, 1.991, 8.557], [4.578, 9.356, 1.791]]}}, "structure_relaxed_by_dft": {"cubic_cell_side_angstrom": 11.06, "positions_angstrom": {"Hf": [[6.804, 11.001, 5.73], [1.154, 2.962, 0.489], [1.534, 9.161, 7.067], [4.765, 0.54, 10.411], [8.646, 3.866, 0.87], [7.715, 10.265, 8.765], [0.946, 6.649, 11.017], [8.291, 5.316, 3.801]], "Nb": [[9.47, 8.026, 5.111], [0.296, 2.451, 5.955]], "O": [[8.016, 0.963, 4.031], [6.21, 1.942, 5.651], [5.973, 10.605, 3.841], [7.722, 8.242, 0.352], [4.059, 4.075, 8.481], [7.957, 1.863, 1.448], [1.967, 6.253, 4.186], [2.005, 7.289, 7.89], [10.99, 10.673, 0.188], [2.875, 6.245, 10.066], [8.664, 0.525, 10.082], [8.359, 10.392, 1.857], [8.548, 5.569, 10.786], [8.579, 3.827, 5.227], [4.678, 6.23, 3.149], [1.296, 1.575, 9.756], [10.825, 8.427, 6.249], [5.935, 10.368, 9.543], [0.555, 10.336, 8.374], [10.103, 9.101, 3.425], [10.243, 2.434, 0.534], [10.419, 0.741, 2.537], [1.701, 8.548, 10.553], [1.21, 1.8, 4.261], [2.042, 10.634, 5.775], [0.334, 4.096, 5.048], [3.83, 8.794, 3.447], [6.51, 5.26, 7.196], [10.388, 2.59, 7.526], [5.463, 2.426, 10.721], [7.301, 3.104, 7.866], [7.165, 4.573, 2.171], [8.055, 7.301, 3.083], [5.403, 7.417, 5.515], [5.651, 2.395, 2.769], [4.396, 4.523, 1.22], [2.48, 1.758, 1.437], [7.555, 6.932, 8.777], [9.732, 4.594, 2.524], [2.73, 3.488, 10.41], [4.901, 10.572, 6.22], [3.548, 0.614, 3.71], [3.0, 8.422, 5.724], [3.726, 3.67, 3.848], [8.072, 6.987, 5.848], [6.897, 9.11, 7.216], [1.308, 3.752, 2.417], [5.505, 10.992, 1.243], [8.296, 3.26, 10.037], [0.405, 4.679, 10.749], [4.493, 8.429, 0.091], [6.027, 5.156, 10.02], [10.369, 0.771, 5.495], [1.965, 2.177, 6.815], [2.976, 9.601, 8.616], [8.438, 9.713, 5.13], [10.701, 6.828, 9.49], [0.903, 6.332, 1.888], [3.891, 1.375, 8.735], [1.605, 4.474, 8.027], [9.256, 5.066, 8.041], [10.178, 7.764, 0.738], [3.024, 10.845, 10.937], [9.185, 9.021, 9.15], [3.575, 5.672, 6.068], [10.14, 6.377, 4.268], [4.685, 7.159, 8.266], [6.332, 4.773, 4.56], [7.959, 0.52, 7.334]], "Ta": [[3.655, 10.209, 4.914], [3.056, 5.717, 7.827], [9.47, 0.69, 0.747], [4.637, 4.049, 10.472], [9.629, 11.028, 4.02], [3.544, 8.078, 9.649], [6.933, 3.586, 6.057], [6.416, 7.269, 7.049], [5.238, 4.406, 2.918], [0.54, 5.26, 3.4], [3.677, 7.011, 4.568], [8.953, 7.405, 10.05], [2.637, 2.209, 3.234], [6.583, 0.838, 2.544], [8.833, 8.467, 1.85], [2.523, 2.571, 8.586], [7.676, 4.779, 8.924], [1.388, 10.477, 10.046]], "Zn": [[10.937, 4.865, 8.772], [8.854, 1.971, 8.522], [4.574, 9.302, 1.77]]}}, "run_times": ["melt and quench on the learned potential PET-MAD-S 1.6 (with VASP's single points, to correct its pressure), 6 runs (98 to 100 atoms): 7,587 to 12,648 s each on 4 vCPUs (AMD EPYC).", "r²SCAN+rVV10 relaxation in VASP, 6 runs (98 to 100 atoms): 897 to 3,237 s each on 16 vCPUs (AMD EPYC, Intel Xeon).", "r²SCAN response to a field in VASP, 4 runs (98 to 100 atoms): 2,519 to 3,746 s each on 16 vCPUs (AMD EPYC).", "r²SCAN+rVV10 force constants in VASP, 4 runs (98 to 100 atoms): 1,036 to 2,189 s each on 16 vCPUs (AMD EPYC, Intel Xeon).", "r²SCAN+rVV10 elastic constants in VASP, 6 runs (98 to 100 atoms): 2,197 to 3,502 s each on 16 vCPUs (AMD EPYC).", "HSE06 levels in VASP, 4 runs (98 to 100 atoms): 301 to 469 s each on 16 vCPUs (AMD EPYC, Intel Xeon).", "r²SCAN optical spectrum in VASP, 4 runs (98 to 100 atoms): 1,071 to 1,547 s each on 16 vCPUs (AMD EPYC, Intel Xeon)."]}